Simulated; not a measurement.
{"material": "amorphous Zr₁O₁.₇₁N₀.₁₉ on 3C-SiC", "family": "amorphous insulators on silicon, germanium and other cubic channels", "design": {"channel": "3C-SiC", "host": "Zr", "guest": null, "share": 0.2, "nitrogen": 0.1}, "what": "one periodic stack of amorphous Zr₁O₁.₇₁N₀.₁₉ and 3C-SiC(001), with two interfaces", "formula": "Zr28C60N8O64Si70", "method": "A stack is periodic, with two abrupt interfaces on 3C-SiC(001), and has no native oxide, interlayer, hydrogen or fixed charge. Both of the channel's faces end in Si. The insulator has just enough extra anions to take the electrons of the faces' cut bonds. The insulator was melted and quenched between the faces by the learned potential PET-MAD, with every mass set to 25 u, under restraints that keep the channel whole, its back bonds free of anions, the anions apart and the film unpolarised. Then r²SCAN relaxed it for up to about eight steps at one k-point, with the channel's inner planes held, and lined up the two sides by the potentials at their atoms. The insulator's edges are medians over 6 cells of the glass alone, which PET-MAD quenched and r²SCAN relaxed. They are from PBE0 with 1/ε∞ of exact exchange, in one snapshot of PET-MAD's zero-point and 300 K vibrations. The channel's edges are HSE06's at r²SCAN's lattice, with the valence edge raised as spin–orbit coupling raises r²SCAN's. The code is our DFT code, but for the channel's lattice and spin–orbit shift and the glass's ε∞, which are VASP's.", "check_against_measurements": {"summary": "This method failed its check, against internal photoemission from one group on 12 channels and photoemission from seven groups on silicon. Between channels, a change in the insulator's conduction edge over the channel's valence edge was 0.68 eV off (root mean square), where 0.5 was allowed and predicting no change gives 0.70. A change of insulator was 0.69 eV off for electrons, against 0.64, and 0.87 for holes, against 0.92. Without silica, both were about twice as far off as predicting no change. Against internal photoemission, the conduction edges of insulators other than silica lay 0.5 eV too low on silicon, on average, and 0.5 eV too high on germanium. Barriers for holes were 0.7 eV too high on average, and Al₂O₃'s and HfO₂'s on silicon 0.9 to 2.3 eV too high. Nine of the alloy channels weren't compared, SiGe among them. The channel's gap, which the barrier for electrons subtracts, is unchecked, as are the density, the permittivity and the bonds.", "properties": {}}, "caveats": ["The potential feels no long-range field, and it sets where the ions near the interface end up, and so the interface's dipole. Melting eight pairs again in r²SCAN moved their mean barriers by up to 0.7 eV, and the standard errors leave that out.", "A stack has a gap if r²SCAN gives it over 0.3 eV at its one k-point. The others are averaged in, and the mean is unsound if they are the majority.", "By our own rule, a cell is partly crystallised if its cations' strongest Bragg peak is over half a perfect crystal's. Glassy ones have 0.15 to 0.4 of it, and some lie between.", "The hybrid's gaps of these glasses can miss those of real films by about 2 eV either way. Silica's is 9.9 eV against a measured 8.9 (Afanas'ev and Stesmans, 2000)."], "this_stack": {"electron_barrier_ev": 1.782, "hole_barrier_ev": 0.732, "r2scan_gap_at_one_k_point_ev": 2.313}, "mean_of_all_stacks": {"electron_barrier_ev": 1.655, "hole_barrier_ev": 0.86, "percent_with_a_gap": 100.0}, "partly_crystallised": false, "strongest_bragg_peak_of_the_cations": 0.312, "mean_atom_of_the_channel_faces": {"bonds_to_insulator_anions": 2.0, "bonds_to_insulator_cations": 0.0, "bonds_along_the_face": 0.0, "share_with_under_four_bonds": 0.0}, "largest_force_left_ev_angstrom": 0.077, "quench_ps": 14.1, "structure_from_learned_potential": {"lattice_angstrom": [[8.708, 4.354, 0.0], [-4.354, 8.708, 0.0], [0.0, 0.0, 29.409]], "sites_fractional": [["Si", 0.03, 0.012, 0.4484], ["Si", 0.3227, 0.1098, 0.4429], ["Si", 0.1943, 0.3954, 0.4406], ["Si", 0.4812, 0.4951, 0.4402], ["Si", 0.3954, 0.8011, 0.4385], ["Si", 0.6718, 0.8925, 0.4467], ["Si", 0.6018, 0.2037, 0.4424], ["Si", 0.8988, 0.2969, 0.4438], ["Si", 0.7635, 0.5946, 0.4522], ["Si", 0.1264, 0.6893, 0.4506], ["C", 0.2519, 0.2499, 0.4057], ["C", 0.3512, 0.9553, 0.4052], ["C", 0.4428, 0.6476, 0.4045], ["C", 0.5472, 0.3503, 0.4052], ["C", 0.6482, 0.0469, 0.4077], ["C", 0.7417, 0.7463, 0.4111], ["C", 0.8463, 0.4549, 0.4117], ["C", 0.9571, 0.1466, 0.4084], ["C", 0.0497, 0.8454, 0.4151], ["C", 0.1494, 0.5492, 0.4068], ["Si", 0.1014, 0.1993, 0.3694], ["Si", 0.1986, 0.9004, 0.3709], ["Si", 0.2959, 0.5983, 0.3683], ["Si", 0.4003, 0.2997, 0.3685], ["Si", 0.5015, 0.0006, 0.3689], ["Si", 0.5982, 0.6984, 0.3699], ["Si", 0.6999, 0.4017, 0.3705], ["Si", 0.8014, 0.0967, 0.3714], ["Si", 0.8972, 0.7983, 0.3741], ["Si", 0.9955, 0.5027, 0.3715], ["C", 0.15, 0.05, 0.3331], ["C", 0.45, 0.15, 0.3331], ["C", 0.35, 0.45, 0.3331], ["C", 0.65, 0.55, 0.3331], ["C", 0.55, 0.85, 0.3331], ["C", 0.85, 0.95, 0.3331], ["C", 0.75, 0.25, 0.3331], ["C", 0.05, 0.35, 0.3331], ["C", 0.95, 0.65, 0.3331], ["C", 0.25, 0.75, 0.3331], ["Si", 0.0, 0.0, 0.2961], ["Si", 0.3, 0.1, 0.2961], ["Si", 0.2, 0.4, 0.2961], ["Si", 0.5, 0.5, 0.2961], ["Si", 0.4, 0.8, 0.2961], ["Si", 0.7, 0.9, 0.2961], ["Si", 0.6, 0.2, 0.2961], ["Si", 0.9, 0.3, 0.2961], ["Si", 0.8, 0.6, 0.2961], ["Si", 0.1, 0.7, 0.2961], ["C", 0.25, 0.25, 0.2591], ["C", 0.35, 0.95, 0.2591], ["C", 0.45, 0.65, 0.2591], ["C", 0.55, 0.35, 0.2591], ["C", 0.65, 0.05, 0.2591], ["C", 0.75, 0.75, 0.2591], ["C", 0.85, 0.45, 0.2591], ["C", 0.95, 0.15, 0.2591], ["C", 0.05, 0.85, 0.2591], ["C", 0.15, 0.55, 0.2591], ["Si", 0.1, 0.2, 0.2221], ["Si", 0.2, 0.9, 0.2221], ["Si", 0.3, 0.6, 0.2221], ["Si", 0.4, 0.3, 0.2221], ["Si", 0.5, 1.0, 0.2221], ["Si", 0.6, 0.7, 0.2221], ["Si", 0.7, 0.4, 0.2221], ["Si", 0.8, 0.1, 0.2221], ["Si", 0.9, 0.8, 0.2221], ["Si", 1.0, 0.5, 0.2221], ["C", 0.15, 0.05, 0.1851], ["C", 0.45, 0.15, 0.1851], ["C", 0.35, 0.45, 0.1851], ["C", 0.65, 0.55, 0.1851], ["C", 0.55, 0.85, 0.1851], ["C", 0.85, 0.95, 0.1851], ["C", 0.75, 0.25, 0.1851], ["C", 0.05, 0.35, 0.1851], ["C", 0.95, 0.65, 0.1851], ["C", 0.25, 0.75, 0.1851], ["Si", 0.0, 0.0, 0.1481], ["Si", 0.3, 0.1, 0.1481], ["Si", 0.2, 0.4, 0.1481], ["Si", 0.5, 0.5, 0.1481], ["Si", 0.4, 0.8, 0.1481], ["Si", 0.7, 0.9, 0.1481], ["Si", 0.6, 0.2, 0.1481], ["Si", 0.9, 0.3, 0.1481], ["Si", 0.8, 0.6, 0.1481], ["Si", 0.1, 0.7, 0.1481], ["C", 0.25, 0.25, 0.111], ["C", 0.35, 0.95, 0.111], ["C", 0.45, 0.65, 0.111], ["C", 0.55, 0.35, 0.111], ["C", 0.65, 0.05, 0.111], ["C", 0.75, 0.75, 0.111], ["C", 0.85, 0.45, 0.111], ["C", 0.95, 0.15, 0.111], ["C", 0.05, 0.85, 0.111], ["C", 0.15, 0.55, 0.111], ["Si", 0.0985, 0.1981, 0.0747], ["Si", 0.1965, 0.8964, 0.0727], ["Si", 0.3014, 0.5969, 0.0748], ["Si", 0.4014, 0.2975, 0.075], ["Si", 0.4999, 0.9991, 0.0746], ["Si", 0.5996, 0.7015, 0.0746], ["Si", 0.6982, 0.4038, 0.0751], ["Si", 0.7994, 0.1034, 0.0745], ["Si", 0.9038, 0.8033, 0.0727], ["Si", 0.0007, 0.5023, 0.0748], ["C", 0.1434, 0.0485, 0.0342], ["C", 0.4499, 0.1478, 0.0374], ["C", 0.3528, 0.4449, 0.0382], ["C", 0.6502, 0.5533, 0.0375], ["C", 0.5497, 0.851, 0.0371], ["C", 0.8512, 0.9579, 0.0353], ["C", 0.7474, 0.2558, 0.0382], ["C", 0.0492, 0.3494, 0.0391], ["C", 0.9555, 0.6522, 0.0353], ["C", 0.2512, 0.743, 0.037], ["Si", 0.985, 0.0329, 0.9959], ["Si", 0.3013, 0.093, 0.0016], ["Si", 0.2052, 0.3823, 0.0037], ["Si", 0.5005, 0.4994, 0.0021], ["Si", 0.3999, 0.7962, 0.0016], ["Si", 0.6987, 0.9043, 0.0016], ["Si", 0.599, 0.2025, 0.0021], ["Si", 0.8926, 0.3238, 0.004], ["Si", 0.7987, 0.6102, 0.0018], ["Si", 0.1164, 0.6689, 0.9979], ["O", 0.9635, 0.0269, 0.4995], ["N", 0.9083, 0.8535, 0.7805], ["O", 0.6641, 0.318, 0.5567], ["Zr", 0.2914, 0.2294, 0.7652], ["Zr", 0.8831, 0.3528, 0.7992], ["O", 0.375, 0.9023, 0.6095], ["O", 0.7853, 0.4994, 0.7555], ["O", 0.9307, 0.2952, 0.8624], ["O", 0.9856, 0.975, 0.9448], ["N", 0.1139, 0.0254, 0.602], ["N", 0.2252, 0.7629, 0.8484], ["O", 0.6297, 0.949, 0.7826], ["O", 0.2516, 0.2395, 0.9756], ["Zr", 0.0751, 0.8357, 0.8919], ["O", 0.5848, 0.7828, 0.6503], ["N", 0.5123, 0.249, 0.7469], ["O", 0.4594, 0.5499, 0.6582], ["O", 0.9158, 0.1997, 0.5644], ["Zr", 0.2373, 0.9914, 0.6548], ["Zr", 0.757, 0.1027, 0.5287], ["O", 0.7475, 0.9182, 0.4942], ["Zr", 0.3655, 0.3604, 0.6476], ["O", 0.7012, 0.38, 0.6678], ["O", 0.2185, 0.6597, 0.5774], ["O", 0.5586, 0.0727, 0.5489], ["Zr", 0.9506, 0.0302, 0.7458], ["N", 0.4558, 0.1731, 0.4747], ["O", 0.9435, 0.2364, 0.6541], ["Zr", 0.2768, 0.8932, 0.7923], ["O", 0.1638, 0.0411, 0.7656], ["O", 0.3967, 0.5684, 0.7882], ["Zr", 0.9523, 0.6638, 0.75], ["Zr", 0.5919, 0.1511, 0.8029], ["Zr", 0.9064, 0.121, 0.8931], ["N", 0.1682, 0.6953, 0.758], ["O", 0.2442, 0.1899, 0.6839], ["O", 0.9358, 0.7771, 0.6102], ["O", 0.7891, 0.1793, 0.7647], ["O", 0.6703, 0.3499, 0.8239], ["O", 0.7993, 0.7296, 0.7035], ["O", 0.9896, 0.4856, 0.5808], ["O", 0.8241, 0.6443, 0.5009], ["O", 0.7487, 0.757, 0.9761], ["O", 0.6521, 0.055, 0.9755], ["Zr", 0.1694, 0.4825, 0.5464], ["O", 0.3362, 0.4495, 0.4705], ["O", 0.6543, 0.6782, 0.8283], ["Zr", 0.5999, 0.5254, 0.791], ["O", 0.2362, 0.2751, 0.5405], ["Zr", 0.6716, 0.1883, 0.6987], ["Zr", 0.0781, 0.3467, 0.6891], ["O", 0.1576, 0.5169, 0.9755], ["O", 0.7396, 0.0491, 0.8605], ["N", 0.7913, 0.005, 0.6972], ["O", 0.3976, 0.4576, 0.5765], ["O", 0.2417, 0.7329, 0.6622], ["O", 0.0508, 0.9597, 0.6866], ["O", 0.8925, 0.7705, 0.8787], ["O", 0.3512, 0.946, 0.9759], ["Zr", 0.6233, 0.8691, 0.7175], ["O", 0.7671, 0.9394, 0.5836], ["O", 0.1863, 0.0585, 0.4731], ["O", 0.5503, 0.3504, 0.9761], ["O", 0.8455, 0.4635, 0.9757], ["O", 0.4509, 0.6475, 0.9763], ["O", 0.4297, 0.1942, 0.6116], ["Zr", 0.7696, 0.7305, 0.5609], ["O", 0.9976, 0.5433, 0.6874], ["O", 0.5653, 0.647, 0.7307], ["O", 0.0542, 0.3382, 0.4709], ["Zr", 0.4153, 0.6886, 0.6041], ["O", 0.2461, 0.357, 0.8125], ["Zr", 0.0994, 0.1227, 0.5436], ["Zr", 0.2039, 0.573, 0.8151], ["O", 0.5255, 0.8423, 0.4685], ["O", 0.3981, 0.8483, 0.7382], ["Zr", 0.4615, 0.2659, 0.5458], ["Zr", 0.8061, 0.3546, 0.6037], ["O", 0.3907, 0.0811, 0.8102], ["O", 0.0322, 0.2713, 0.7517], ["O", 0.7154, 0.1504, 0.6267], ["Zr", 0.9059, 0.0198, 0.6343], ["O", 0.7439, 0.5661, 0.6064], ["O", 0.1167, 0.7583, 0.9536], ["O", 0.0876, 0.6006, 0.4955], ["O", 0.2762, 0.4269, 0.7147], ["Zr", 0.7673, 0.8494, 0.8318], ["Zr", 0.567, 0.9884, 0.6122], ["Zr", 0.6817, 0.5888, 0.6739], ["O", 0.9338, 0.1917, 0.9719], ["Zr", 0.0712, 0.6448, 0.6296], ["O", 0.9963, 0.5336, 0.8052], ["Zr", 0.3442, 0.6421, 0.7203], ["O", 0.5661, 0.7455, 0.5626], ["N", 0.7549, 0.2368, 0.4718], ["O", 0.0449, 0.0224, 0.8607], ["O", 0.6121, 0.5364, 0.4714], ["O", 0.5262, 0.034, 0.6817], ["O", 0.2675, 0.7602, 0.4707], ["O", 0.1833, 0.4232, 0.6297]]}, "structure_after_r2scan": {"lattice_angstrom": [[8.708, 4.354, 0.0], [-4.354, 8.708, 0.0], [0.0, 0.0, 29.409]], "sites_fractional": [["Si", 0.0302, 0.0116, 0.4479], ["Si", 0.3246, 0.1101, 0.4423], ["Si", 0.1956, 0.3963, 0.4403], ["Si", 0.4835, 0.496, 0.4395], ["Si", 0.3975, 0.8016, 0.4379], ["Si", 0.6744, 0.8921, 0.446], ["Si", 0.6029, 0.203, 0.4421], ["Si", 0.8998, 0.2966, 0.4432], ["Si", 0.7665, 0.5947, 0.451], ["Si", 0.1277, 0.6885, 0.4503], ["C", 0.2527, 0.2502, 0.4054], ["C", 0.3527, 0.9554, 0.4047], ["C", 0.4439, 0.648, 0.404], ["C", 0.5482, 0.3504, 0.4048], ["C", 0.6495, 0.0464, 0.4072], ["C", 0.7431, 0.7463, 0.4104], ["C", 0.8471, 0.4546, 0.4109], ["C", 0.9576, 0.1459, 0.4079], ["C", 0.05, 0.8453, 0.4148], ["C", 0.1499, 0.5495, 0.4062], ["Si", 0.1019, 0.1993, 0.3695], ["Si", 0.1993, 0.9006, 0.3711], ["Si", 0.2966, 0.5986, 0.3684], ["Si", 0.4009, 0.3, 0.3686], ["Si", 0.5026, 0.0005, 0.3689], ["Si", 0.5989, 0.6987, 0.3699], ["Si", 0.7003, 0.4018, 0.3705], ["Si", 0.802, 0.0967, 0.3713], ["Si", 0.8979, 0.7984, 0.374], ["Si", 0.9963, 0.5026, 0.3714], ["C", 0.15, 0.05, 0.3331], ["C", 0.45, 0.15, 0.3331], ["C", 0.35, 0.45, 0.3331], ["C", 0.65, 0.55, 0.3331], ["C", 0.55, 0.85, 0.3331], ["C", 0.85, 0.95, 0.3331], ["C", 0.75, 0.25, 0.3331], ["C", 0.05, 0.35, 0.3331], ["C", 0.95, 0.65, 0.3331], ["C", 0.25, 0.75, 0.3331], ["Si", 0.0, 0.0, 0.2961], ["Si", 0.3, 0.1, 0.2961], ["Si", 0.2, 0.4, 0.2961], ["Si", 0.5, 0.5, 0.2961], ["Si", 0.4, 0.8, 0.2961], ["Si", 0.7, 0.9, 0.2961], ["Si", 0.6, 0.2, 0.2961], ["Si", 0.9, 0.3, 0.2961], ["Si", 0.8, 0.6, 0.2961], ["Si", 0.1, 0.7, 0.2961], ["C", 0.25, 0.25, 0.2591], ["C", 0.35, 0.95, 0.2591], ["C", 0.45, 0.65, 0.2591], ["C", 0.55, 0.35, 0.2591], ["C", 0.65, 0.05, 0.2591], ["C", 0.75, 0.75, 0.2591], ["C", 0.85, 0.45, 0.2591], ["C", 0.95, 0.15, 0.2591], ["C", 0.05, 0.85, 0.2591], ["C", 0.15, 0.55, 0.2591], ["Si", 0.1, 0.2, 0.2221], ["Si", 0.2, 0.9, 0.2221], ["Si", 0.3, 0.6, 0.2221], ["Si", 0.4, 0.3, 0.2221], ["Si", 0.5, 1.0, 0.2221], ["Si", 0.6, 0.7, 0.2221], ["Si", 0.7, 0.4, 0.2221], ["Si", 0.8, 0.1, 0.2221], ["Si", 0.9, 0.8, 0.2221], ["Si", 1.0, 0.5, 0.2221], ["C", 0.15, 0.05, 0.1851], ["C", 0.45, 0.15, 0.1851], ["C", 0.35, 0.45, 0.1851], ["C", 0.65, 0.55, 0.1851], ["C", 0.55, 0.85, 0.1851], ["C", 0.85, 0.95, 0.1851], ["C", 0.75, 0.25, 0.1851], ["C", 0.05, 0.35, 0.1851], ["C", 0.95, 0.65, 0.1851], ["C", 0.25, 0.75, 0.1851], ["Si", 0.0, 0.0, 0.1481], ["Si", 0.3, 0.1, 0.1481], ["Si", 0.2, 0.4, 0.1481], ["Si", 0.5, 0.5, 0.1481], ["Si", 0.4, 0.8, 0.1481], ["Si", 0.7, 0.9, 0.1481], ["Si", 0.6, 0.2, 0.1481], ["Si", 0.9, 0.3, 0.1481], ["Si", 0.8, 0.6, 0.1481], ["Si", 0.1, 0.7, 0.1481], ["C", 0.25, 0.25, 0.111], ["C", 0.35, 0.95, 0.111], ["C", 0.45, 0.65, 0.111], ["C", 0.55, 0.35, 0.111], ["C", 0.65, 0.05, 0.111], ["C", 0.75, 0.75, 0.111], ["C", 0.85, 0.45, 0.111], ["C", 0.95, 0.15, 0.111], ["C", 0.05, 0.85, 0.111], ["C", 0.15, 0.55, 0.111], ["Si", 0.0983, 0.1983, 0.0744], ["Si", 0.1968, 0.8964, 0.0725], ["Si", 0.3014, 0.5971, 0.0745], ["Si", 0.4015, 0.2977, 0.0747], ["Si", 0.5, 0.9992, 0.0742], ["Si", 0.5996, 0.7016, 0.0741], ["Si", 0.6982, 0.4036, 0.0747], ["Si", 0.7995, 0.1034, 0.0741], ["Si", 0.9038, 0.8034, 0.0723], ["Si", 0.001, 0.5023, 0.0744], ["C", 0.1436, 0.0487, 0.0343], ["C", 0.4499, 0.148, 0.0372], ["C", 0.3526, 0.4451, 0.038], ["C", 0.6501, 0.5532, 0.0371], ["C", 0.5498, 0.851, 0.0366], ["C", 0.8514, 0.9581, 0.035], ["C", 0.7476, 0.2557, 0.0379], ["C", 0.0491, 0.3493, 0.0388], ["C", 0.9559, 0.6524, 0.0349], ["C", 0.2513, 0.7432, 0.0369], ["Si", 0.9862, 0.0321, 0.9956], ["Si", 0.3011, 0.0933, 0.0014], ["Si", 0.205, 0.3824, 0.0034], ["Si", 0.5003, 0.4994, 0.0016], ["Si", 0.3995, 0.796, 0.0011], ["Si", 0.699, 0.9049, 0.001], ["Si", 0.599, 0.2027, 0.0017], ["Si", 0.893, 0.3236, 0.0036], ["Si", 0.7991, 0.6101, 0.0013], ["Si", 0.1174, 0.6692, 0.9974], ["O", 0.9666, 0.0278, 0.4993], ["N", 0.9195, 0.8591, 0.7791], ["O", 0.6733, 0.32, 0.5553], ["Zr", 0.3015, 0.2336, 0.7638], ["Zr", 0.8946, 0.3569, 0.7983], ["O", 0.385, 0.9063, 0.6087], ["O", 0.797, 0.5023, 0.7542], ["O", 0.9423, 0.2988, 0.8611], ["O", 0.9898, 0.974, 0.9447], ["N", 0.1247, 0.0294, 0.6015], ["N", 0.2371, 0.7682, 0.847], ["O", 0.6413, 0.9566, 0.7814], ["O", 0.2516, 0.2394, 0.9754], ["Zr", 0.0883, 0.8399, 0.8914], ["O", 0.5962, 0.7872, 0.6496], ["N", 0.5237, 0.2542, 0.7459], ["O", 0.4703, 0.5541, 0.6572], ["O", 0.9254, 0.1995, 0.5636], ["Zr", 0.2475, 0.9938, 0.6547], ["Zr", 0.765, 0.1031, 0.5285], ["O", 0.752, 0.9183, 0.4931], ["Zr", 0.3755, 0.3645, 0.6472], ["O", 0.7079, 0.3831, 0.6661], ["O", 0.2293, 0.6628, 0.5767], ["O", 0.5672, 0.0742, 0.5481], ["Zr", 0.9624, 0.0347, 0.7441], ["N", 0.4572, 0.1722, 0.4739], ["O", 0.9535, 0.2427, 0.6527], ["Zr", 0.2888, 0.898, 0.7915], ["O", 0.1763, 0.0439, 0.763], ["O", 0.4086, 0.5727, 0.7871], ["Zr", 0.9613, 0.6674, 0.7496], ["Zr", 0.6021, 0.1565, 0.8022], ["Zr", 0.92, 0.127, 0.8931], ["N", 0.1792, 0.6976, 0.757], ["O", 0.2534, 0.1953, 0.6824], ["O", 0.9465, 0.7771, 0.6069], ["O", 0.7997, 0.184, 0.7633], ["O", 0.6822, 0.3547, 0.8225], ["O", 0.8114, 0.7332, 0.7019], ["O", 0.9981, 0.4875, 0.5801], ["O", 0.8307, 0.6433, 0.4991], ["O", 0.7489, 0.7568, 0.9758], ["O", 0.6514, 0.0555, 0.975], ["Zr", 0.1786, 0.4844, 0.547], ["O", 0.3393, 0.4506, 0.4691], ["O", 0.6695, 0.6843, 0.8257], ["Zr", 0.6116, 0.5295, 0.7897], ["O", 0.2422, 0.2771, 0.5393], ["Zr", 0.6824, 0.1927, 0.6979], ["Zr", 0.0879, 0.3516, 0.6883], ["O", 0.1578, 0.5165, 0.975], ["O", 0.7544, 0.0537, 0.8603], ["N", 0.8023, 0.0085, 0.6956], ["O", 0.4071, 0.4576, 0.5757], ["O", 0.2537, 0.737, 0.6612], ["O", 0.0605, 0.9595, 0.685], ["O", 0.909, 0.7724, 0.8756], ["O", 0.3507, 0.9464, 0.9755], ["Zr", 0.6358, 0.8723, 0.7168], ["O", 0.7768, 0.9423, 0.5827], ["O", 0.1872, 0.0582, 0.4716], ["O", 0.5499, 0.3505, 0.9757], ["O", 0.8457, 0.4634, 0.9754], ["O", 0.4501, 0.6472, 0.9757], ["O", 0.4391, 0.1972, 0.6112], ["Zr", 0.7802, 0.7331, 0.5593], ["O", 0.007, 0.5476, 0.6865], ["O", 0.5772, 0.6504, 0.7296], ["O", 0.0545, 0.3378, 0.4693], ["Zr", 0.4258, 0.6938, 0.6037], ["O", 0.2557, 0.3608, 0.8108], ["Zr", 0.1086, 0.1226, 0.5424], ["Zr", 0.2153, 0.5774, 0.8141], ["O", 0.5281, 0.8416, 0.4675], ["O", 0.4093, 0.8515, 0.7369], ["Zr", 0.47, 0.2674, 0.546], ["Zr", 0.8153, 0.3575, 0.6025], ["O", 0.4018, 0.0853, 0.8087], ["O", 0.0431, 0.2739, 0.7505], ["O", 0.7255, 0.1536, 0.6253], ["Zr", 0.9167, 0.025, 0.633], ["O", 0.7527, 0.569, 0.6052], ["O", 0.1232, 0.7577, 0.9527], ["O", 0.0943, 0.5982, 0.4952], ["O", 0.2875, 0.4301, 0.7132], ["Zr", 0.78, 0.8557, 0.8309], ["Zr", 0.5772, 0.9912, 0.6119], ["Zr", 0.6931, 0.5921, 0.6727], ["O", 0.9351, 0.1918, 0.9713], ["Zr", 0.0826, 0.6496, 0.6293], ["O", 0.0075, 0.5366, 0.8042], ["Zr", 0.3564, 0.6468, 0.7195], ["O", 0.5766, 0.7495, 0.5622], ["N", 0.7564, 0.2355, 0.4707], ["O", 0.0624, 0.0286, 0.8616], ["O", 0.6152, 0.5372, 0.4702], ["O", 0.5378, 0.0376, 0.6811], ["O", 0.2685, 0.7616, 0.4693], ["O", 0.1933, 0.4301, 0.629]]}, "definitions": "The barrier for holes is the channel's valence edge less the insulator's, and that for electrons is the insulator's conduction edge less the channel's. By our own rule, the glass's valence edge passes over one filled level for every 20 anions, which in oxides usually puts it 0.2 to 0.7 eV under the highest, and with nitrogen can put it further. Its conduction edge passes over up to as many empty levels that are spread over fewer than ten atoms.", "run_times": ["r²SCAN and HSE06 on the channel's crystal in our DFT code (8 atoms): 9 s on 16 vCPUs (AMD EPYC).", "melt, quench and vibrations of the glass with PET-MAD, 6 runs (99 atoms): 1,173 to 2,043 s each on 4 vCPUs (AMD EPYC, Intel Xeon).", "r²SCAN relaxation of the glass in our DFT code, 6 runs (99 atoms): 108 to 392 s each on 16 vCPUs (AMD EPYC).", "levels of the glass in our DFT code, once with HSE06 and twice with dielectric-dependent PBE0, 6 runs (99 atoms): 217 to 528 s each on 16 vCPUs (AMD EPYC, Intel Xeon).", "melt and quench of the insulator on the channel with PET-MAD, 10 runs (230 atoms): 842 to 1,362 s each on 16 vCPUs (AMD EPYC).", "r²SCAN relaxation of the stack in our DFT code, 10 runs (230 atoms): 89 to 198 s each on 16 vCPUs (AMD EPYC, Intel Xeon)."]}